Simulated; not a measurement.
{"formula": "LiIrAl2", "space_group": "Fm-3m", "property": "orbital make-up of the electronic states", "method": {"name": "r²SCAN, with Löwdin's projections of the states", "program": "our DFT code", "known_error": "In our tests on 61 crystals, our DFT code and VASP agreed within 0.05 eV on a centre and 1 point on a share nine times in ten, but another choice of orbitals often changes a share by 10 to 60% of itself, and typically moves a centre by 0.1 eV, or by 0.3 for an early metal's d and 0.7 for a metal's p."}, "notes": ["Our DFT code projects the states on free atoms' orbitals, made orthogonal by Löwdin's method, and our own script averages over energy, so counts and shares are approximate.", "A shell's centre is the mean energy of the middle 80% of its filled states, over all its element's atoms, and its marks are the means around their 10% and 90% points. Its count includes its share of the bonds, so a formally empty shell has one too.", "Energies are from the Fermi level, and states are counted down to −12 eV, or −17 for Al 3p. A shell may have gaps between its marks, so its centre is a mean and needn't be a level. Weight in a distant band can pull a mark far out, and the centre too.", "Densities of states are of both spins, and are converged to about 5%, except beside narrow peaks and in dips. Those at the Fermi level are averaged over about 0.1 eV, so beside a steep edge they take in its tail.", "The rest of the states lies in shells that aren't named, such as most elements' outer s, or in no orbital, as between the atoms. Most metals' empty p shells aren't projected on, so their neighbours' counts and shares take in part of that weight.", "These states are calculated without spin–orbit coupling, which would split Ir 5d."], "structure": {"cell": {"a": 6.002}, "sites": [["Li", "4a", 0, 0, 0], ["Ir", "4b", 0.5, 0.5, 0.5], ["Al", "8c", 0.25, 0.25, 0.25]], "relaxed_in": "r²SCAN", "starting_structure": "a measured one from the Crystallography Open Database"}, "values": {"filled_shells": {"Ir 5d": {"electrons_per_atom": 8.3, "centre_eV": -3.18, "lower_mark_eV": -5.2, "upper_mark_eV": -1.4}, "Al 3p": {"electrons_per_atom": 2.2, "centre_eV": -3.94, "lower_mark_eV": -7.6, "upper_mark_eV": -0.6}}, "states_at_the_fermi_level_per_eV_per_atom": 0.37, "mean_states_per_eV_per_atom_in_ranges_from_the_fermi_level": {"−1.5 to 0 eV": 0.33, "−0.3 to 0 eV": 0.4, "0 to 0.3 eV": 0.35, "0 to 1.5 eV": 0.25}, "shares_at_the_fermi_level_percent": {"Al 3p": 54, "Ir 5d": 32, "the rest": 14}, "states_at_the_fermi_level_per_eV_per_atom_of_its_element": {"Ir 5d": 0.47, "Al 3p": 0.4}}, "ground_state": {"method": "r²SCAN", "program": "our DFT code", "energy_above_hull_meV_per_atom": 0, "magnetic_order": "none"}, "notes_on_the_results": {"notes": ["Within 1.5 eV of the Fermi level the density of states, per eV and atom and averaged over about 0.1 eV, is highest (0.40) at −0.20 eV. Within 1.5 eV of the Fermi level it is lowest (0.13) at the upper end of that range."]}, "run_times": {"this_property": ["Our DFT code, r²SCAN single point with density of states (4 atoms, 10×10×10 k-mesh, 19×19×19 k-mesh for the density of states): 7 s on 4 vCPUs (AMD EPYC)."]}}